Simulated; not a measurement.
{"formula": "NaPb2InI6", "space_group": "R3", "property": "electric field gradients and quadrupole couplings", "method": {"name": "r²SCAN+rVV10", "program": "dft", "known_error": "In our tests on 74 crystals, 83 quadrupole couplings of various elements lay typically 10% from the measured ones, and within 25% four times in five, though small ones can be far off."}, "notes": ["The gradients are for atoms at rest. Vzz is the tensor's principal value of largest size. A coupling is the size of eQVzz/h, for the isotope's tabulated quadrupole moment Q (Stone, IAEA, INDC(NDS)-0833, 2021). A site's number counts its element's sites in the structure's order.", "Spin–orbit coupling is left out, which can move the gradients at and beside Pb, In and I. In our tests it moved some heavy elements' by next to nothing, and Bi's in Bi₂Se₃ by over half.", "We haven't compared a gradient at Pb1 and Pb2 with measurement, so the known error doesn't cover it.", "The remaining notes are on the crystal's structure and ground state.", "Without spin–orbit coupling, the gap in r²SCAN+rVV10 of a compound of Pb, Bi or Po can be far wider than the real one, as it is in PbTe and Bi₂Te₃.", "With spin–orbit coupling a gap in r²SCAN+rVV10 is usually too narrow, so it needn't be nearer the real one than the gap without."], "structure": {"cell": {"a": 8.136, "c": 22.237}, "sites": [["Na", "3a", 0, 0, 0], ["Pb", "3a", 0, 0, 0.1883], ["Pb", "3a", 0, 0, 0.6824], ["In", "3a", 0, 0, 0.4934], ["I", "9b", 0.0097, 0.3407, 0.2632], ["I", "9b", 0.0448, 0.6968, 0.76]], "relaxed_in": "r²SCAN+rVV10", "starting_structure": "a calculated one from the Alexandria database"}, "values": {"sites": {"Na": {"Vzz_1e21_V_per_m2": 0.055, "asymmetry": 0.0, "isotope": "23Na", "quadrupole_coupling_size_MHz": 0.138, "highest_NQR_line_MHz": 0.069}, "Pb1": {"Vzz_1e21_V_per_m2": 0.44, "asymmetry": 0.0}, "Pb2": {"Vzz_1e21_V_per_m2": 0.62, "asymmetry": 0.0}, "In": {"Vzz_1e21_V_per_m2": 1.07, "asymmetry": 0.0, "isotope": "115In", "quadrupole_coupling_size_MHz": 20.0, "highest_NQR_line_MHz": 3.34}, "I1": {"Vzz_1e21_V_per_m2": 22.8, "asymmetry": 0.66, "Vzz_axis": "at 69° to its shortest bond (to Na)", "isotope": "127I", "quadrupole_coupling_size_MHz": 379, "highest_NQR_line_MHz": 106}, "I2": {"Vzz_1e21_V_per_m2": 26.6, "asymmetry": 0.51, "Vzz_axis": "at 13° to its shortest bond (to Pb)", "isotope": "127I", "quadrupole_coupling_size_MHz": 442, "highest_NQR_line_MHz": 127}}}, "ground_state": {"method": "r²SCAN+rVV10", "program": "dft", "energy_above_hull_meV_per_atom": 54, "magnetic_order": "none"}, "notes_on_the_results": {"notes": ["By Löwdin's projections, I1's p orbital along the axis of Vzz holds 1.66 electrons, and the two across it 1.85 each on average; I2's p orbital along the axis of Vzz holds 1.63 electrons, and the two across it 1.85 each on average. These counts move charge from anions to cations, so they compare only between sites with like neighbours, and to about 0.03 electron. In our tests such counts followed large changes of a gradient, but not always those of about 10%."]}, "run_times": {"this_property": ["r²SCAN+rVV10 single point with electric field gradients (10 atoms, 98 k-points): 41 s on 4 vCPUs (Intel Xeon).", "r²SCAN+rVV10 single point (10 atoms, 98 k-points): 59 s on 4 vCPUs (Intel Xeon).", "Together these used 6.7 vCPU-minutes."]}}